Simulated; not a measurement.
{"formula": "Mn2CoNi2PtAl2", "space_group": "P-4m2", "property": "Bader charges", "method": {"name": "r²SCAN, with Bader's analysis of the density", "program": "our DFT code", "known_error": "In our tests on over 100 crystals, our DFT code's and VASP's mean charges of an element differed by 0.01 e in the median, and by about 0.3 e at most, in perchlorates, where our DFT code's match a calculation with all the electrons."}, "notes": ["Sites are numbered by element in the order of the structure's list, and are given only where an element's atoms differ by 0.05 e or more.", "A Bader charge is not an oxidation state: in a salt it's usually smaller, and in an alloy it also counts how the atoms share the space.", "Our own script averages the atoms' charges, and gives any maximum of the density on a bond between two like atoms of a non-metal or metalloid to those atoms.", "Electrons between the atoms, as in an electride, count as an atom's unless the density has a maximum there.", "The values leave out spin–orbit coupling.", "The remaining notes are on the crystal's structure and ground state.", "r²SCAN puts the magnetic metals Cr, Fe and Co too low in energy beside many of their compounds, so one that has been made can seem unstable, most of all where that element is among its competing phases.", "r²SCAN can give a metal moments that are too large, or that the real one lacks, and can choose the wrong order."], "structure": {"cell": {"a": 4.088, "c": 6.059}, "sites": [["Mn", "2g", 0, 0.5, 0.2332], ["Co", "1a", 0, 0, 0], ["Ni", "1b", 0.5, 0.5, 0], ["Ni", "1d", 0, 0, 0.5], ["Pt", "1c", 0.5, 0.5, 0.5], ["Al", "2g", 0, 0.5, 0.7611]], "relaxed_in": "r²SCAN", "starting_structure": "a calculated one from the Open Quantum Materials Database"}, "values": {"mean_charges_e": {"Mn": 0.65, "Co": -1.17, "Ni": -0.84, "Pt": -2.16, "Al": 1.86}, "charges_of_unlike_sites_e": {"Ni1": -1.1, "Ni2": -0.58}, "mean_basin_volumes_Å3": {"Mn": 10.6, "Co": 15.9, "Ni": 14.6, "Pt": 23.0, "Al": 6.0}}, "ground_state": {"method": "r²SCAN", "program": "our DFT code", "energy_above_hull_meV_per_atom": 6, "magnetic_order": "ferromagnetic"}, "run_times": {"this_property": ["Our DFT code, r²SCAN single point with Bader charges (8 atoms, 864 k-points, spin-polarised): 1.8 min on 4 vCPUs (AMD EPYC)."]}}